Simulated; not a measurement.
{"formula": "GdVO4", "space_group": "P4/nbm", "property": "band gap", "method": {"name": "HSE06, without phonons or spin–orbit coupling", "program": "dft", "known_error": "In our tests on 25 oxides of early transition metals to which it gave 2 to 4 eV, HSE06 missed the measured gap, mostly an edge of absorption, by 0.4 eV on average, and was usually too wide."}, "notes": ["HSE06 with spin–orbit coupling isn't set up here for magnets.", "Coordinates of k are in the reciprocal axes of the conventional cell.", "The remaining notes are on the crystal's structure and ground state.", "r²SCAN can choose the wrong magnetic order, or give one to a crystal that really has none."], "structure": {"origin_choice": 2, "cell": {"a": 5.521, "c": 4.753}, "sites": [["Gd", "2a", 0.25, 0.25, 0], ["V", "2d", 0.75, 0.25, 0.5], ["O", "8m", 0.0815, 0.9185, 0.2641]], "relaxed_in": "r²SCAN", "starting_structure": "a calculated one from the Open Quantum Materials Database"}, "values": {"band_gap_eV": 3.82, "gap_type": "direct", "valence_top_at": "Γ", "conduction_bottom_at": "Γ", "least_direct_gap_eV": 3.82, "band_gap_with_spin_orbit_eV": null}, "ground_state": {"method": "r²SCAN", "program": "dft", "energy_above_hull_meV_per_atom": 75, "band_gap_eV": 2.67, "magnetic_order": "antiferromagnetic"}, "notes_on_the_results": {"notes": ["The valence bands are as high at a point near k = (0, 0, 0.2), to within 0.01 eV.", "The remaining notes are on the crystal's structure and ground state.", "The crystal's relaxation began in space group P2/c with 12 atoms in the primitive cell, and ended within 0.03 Å of the higher symmetry of space group P4/nbm.", "The crystal lies 75 meV per atom above another structure of this formula, a measured one (COD 1527824) in space group I4_1/amd."]}, "run_times": {"this_property": ["HSE06 single point with band energies (12 atoms, 54 k-points, bands at 8 k-points, spin-polarised): 44 s on 16 vCPUs (AMD EPYC)."]}}